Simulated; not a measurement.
{"material": "ZnO with Ge on 4.17% of the cation sites and compensating vacancies on 4.17% of the cation sites, stress-free", "series": ["ZnO with 2 X on cation sites and 2 cation vacancies, in a cell of 48 formula units, stress-free: the element X changes", "ZnO with n Ge on cation sites and n cation vacancies, in a cell of 48 formula units, stress-free: the number n changes"], "method": "Plane-wave PAW DFT in our DFT code, with static nuclei, in a neutral periodic cell of 48 formula units, Zn44Ge2O48. Structures were searched with the learned potential PET-MAD, which also proposed the steps, and relaxed on r²SCAN+rVV10's forces at the k-point (¼, ¼, ¼). Values in r²SCAN, PBEsol and LDA are each relaxed again in that functional, on its own lattice, and HSE06's are single points on the r²SCAN+rVV10 structures. Energies, gaps and charges are taken on four k-points that include Γ, after a search for lower electronic states, which also tries spin in the main method, and in the others if the gap is narrow. A gap is between the last filled and the first empty level there, a defect's included. The smooth cutoff is centred at 570 eV, or 510 eV in HSE06. The cell's size and c/a are free, and it keeps its hexagonal or cubic shape. The cations are in one fixed quasi-random arrangement. Coordinations are Hoppe's effective ones, with their weighted bond lengths. PET-MAD tried each compensating vacancy or guest anion on each site in turn, separately in each stress-free phase. The layered structure is the wurtzite's own cell, relaxed with each column's mean buckling held at zero, so it needn't be a minimum. Rock salt and zinc blende have a quasi-random arrangement of their own. Two cells' levels are lined up by the mean electrostatic potential at their O atoms. There is no vibrational, surface or interface energy.", "known_errors": ["The checks against measurements give mean differences, for r²SCAN+rVV10 unless another method is named. Our marks were set beforehand. A value's is in brackets, and changes between compositions or stresses have to be within 50% of their size, with 80% going the right way.", "The lattice constant a, against AlScN and GaScN films: 0.8% off on 13 values (mark 1%); the changes are 31% off; 9 of 9 go the right way. This met our marks.", "The ratio c/a, against AlScN, AlBN, GaScN and ZnMgO films: 0.9% off on 20 values (mark 1.5%); the changes are 33% off; 12 of 12 go the right way. This met our marks.", "The HSE06 gap, against AlScN, AlBN, AlYN and ZnMgO films: 12% off on 13 values (mark 10%); the changes are 39% off; 7 of 8 go the right way. This missed our marks.", "The dopant's share past which rock salt is lower than wurtzite, against where it first appears in films: 33% off on 4 values (mark 25%). This missed our marks. It's 49% against 35 to 40% in AlScN, 37% against 58% in ZnMgO, and 19% against 30% in AlCrN.", "Other dopants weren't checked, nor the effects of vacancies or strain.", "VASP's r²SCAN+rVV10 differs by 1% on 7 energies (of 339 meV per formula unit on average).", "In undoped crystals, on 33 energies (of 350 meV per formula unit on average), the differences from the RPA are 3% for r²SCAN+rVV10, 5% for r²SCAN, 9% for PBEsol, 6% for LDA and 4% for HSE06.", "A doped cell's stress-free phases are searched twice, the second time harder. So a lower form may remain.", "Another quasi-random arrangement of the dopants changed 36 energies between phases by 5% on average, and 27 meV per formula unit at most."], "energy_over_the_wurtzite_phase_meV_per_formula_unit": {"layered hexagonal (held flat)": {"r²SCAN+rVV10": 79.3, "r²SCAN": 90.7, "PBEsol": 91.1, "LDA": 90.0, "HSE06": 102.7, "methods_agree_on_the_sign": "yes"}, "rock salt": {"r²SCAN+rVV10": 89.0, "r²SCAN": 141.1, "PBEsol": 153.8, "LDA": 139.9, "HSE06": 196.0, "methods_agree_on_the_sign": "yes"}, "zinc blende": {"r²SCAN+rVV10": 20.6, "r²SCAN": 21.0, "PBEsol": 16.7, "LDA": 16.3, "HSE06": 25.9, "methods_agree_on_the_sign": "yes"}}, "lowest_of_these": {"r²SCAN+rVV10": "wurtzite", "r²SCAN": "wurtzite", "PBEsol": "wurtzite", "LDA": "wurtzite", "HSE06": "wurtzite"}, "changes": {"from": "ZnO, stress-free", "the layered hexagonal (held flat) phase's energy over the wurtzite phase's, in meV per formula unit": {"r²SCAN+rVV10": -28.3, "r²SCAN": -28.1, "PBEsol": -30.6, "LDA": -34.4, "HSE06": -28.5, "methods_agree_on_the_sign": "yes"}, "the rock salt phase's energy over the wurtzite phase's, in meV per formula unit": {"r²SCAN+rVV10": -62.7, "r²SCAN": -64.8, "PBEsol": -70.4, "LDA": -76.8, "HSE06": -67.4, "methods_agree_on_the_sign": "yes"}, "the zinc blende phase's energy over the wurtzite phase's, in meV per formula unit": {"r²SCAN+rVV10": 3.2, "r²SCAN": 3.0, "PBEsol": 2.7, "LDA": 3.1, "HSE06": 3.0, "methods_agree_on_the_sign": "yes"}, "the wurtzite phase's gap, in eV": {"r²SCAN+rVV10": -0.15, "r²SCAN": -0.18, "PBEsol": -0.16, "LDA": -0.16, "HSE06": -0.23, "methods_agree_on_the_sign": "yes"}, "the wurtzite phase's last filled and first empty levels, in eV": {"HSE06": [0.32, 0.09]}}, "phases": {"wurtzite": {"search": "PET-MAD relaxed 203 starts, of which 189 kept this phase, and r²SCAN+rVV10 refined 18.", "r²SCAN+rVV10": {"a_A": 3.225, "c_A": 5.186, "c_over_a": 1.608, "mean_u": 0.3814, "least_and_most_buckling_of_a_column_A": [0.46, 0.74], "volume_per_cation_site_A3": 23.35, "by_element": {"Zn": {"coordination": 3.9, "bond_A": 1.963, "bader_charge_e": 1.29}, "Ge": {"coordination": 3.9, "bond_A": 1.77, "bader_charge_e": 2.42}, "O": {"coordination": 3.7, "bond_A": 1.948, "bader_charge_e": -1.29}}}, "r²SCAN": {"a_A": 3.236, "c_A": 5.205}, "PBEsol": {"a_A": 3.23, "c_A": 5.206}, "LDA": {"a_A": 3.188, "c_A": 5.144}, "gap_eV": {"r²SCAN+rVV10": 1.06, "r²SCAN": 1.08, "PBEsol": 0.56, "LDA": 0.65, "HSE06": 2.34}, "lowest_sites_found": [{"what": "cation vacancy", "bonded_sites": ["O", "O", "O", "O"], "nearest_dopant_A": 3.2, "nearest_vacancy_A": 3.2}, {"what": "cation vacancy", "bonded_sites": ["O", "O", "O", "O"], "nearest_dopant_A": 3.2, "nearest_vacancy_A": 3.2}]}, "layered hexagonal (held flat)": {"r²SCAN+rVV10": {"a_A": 3.407, "c_A": 4.434, "c_over_a": 1.301, "mean_u": 0.5, "least_and_most_buckling_of_a_column_A": [0.0, 0.0], "volume_per_cation_site_A3": 22.29, "by_element": {"Zn": {"coordination": 4.4, "bond_A": 2.017, "bader_charge_e": 1.31}, "Ge": {"coordination": 4.5, "bond_A": 1.836, "bader_charge_e": 2.45}, "O": {"coordination": 4.2, "bond_A": 2.003, "bader_charge_e": -1.31}}}, "r²SCAN": {"a_A": 3.415, "c_A": 4.458}, "PBEsol": {"a_A": 3.408, "c_A": 4.471}, "LDA": {"a_A": 3.368, "c_A": 4.41}, "gap_eV": {"r²SCAN+rVV10": 1.25, "r²SCAN": 1.31, "PBEsol": 0.77, "LDA": 0.87, "HSE06": 2.57}, "last_filled_and_first_empty_levels'_shifts_from_the_wurtzite_phase_eV": {"HSE06": [-0.2, 0.02]}}, "rock salt": {"search": "PET-MAD relaxed 171 starts, of which 171 kept this phase, and r²SCAN+rVV10 refined 16.", "r²SCAN+rVV10": {"a_A": 4.248, "volume_per_cation_site_A3": 19.17, "by_element": {"Zn": {"coordination": 5.8, "bond_A": 2.119, "bader_charge_e": 1.34}, "Ge": {"coordination": 5.9, "bond_A": 1.915, "bader_charge_e": 2.48}, "O": {"coordination": 5.6, "bond_A": 2.105, "bader_charge_e": -1.33}}}, "r²SCAN": {"a_A": 4.262}, "PBEsol": {"a_A": 4.261}, "LDA": {"a_A": 4.209}, "gap_eV": {"r²SCAN+rVV10": 1.65, "r²SCAN": 1.64, "PBEsol": 0.96, "LDA": 1.18, "HSE06": 2.87}, "last_filled_and_first_empty_levels'_shifts_from_the_wurtzite_phase_eV": {"HSE06": [-0.25, 0.27]}, "lowest_sites_found": [{"what": "cation vacancy", "bonded_sites": ["O", "O", "O", "O", "O", "O"], "nearest_dopant_A": 4.2, "nearest_vacancy_A": 5.2}, {"what": "cation vacancy", "bonded_sites": ["O", "O", "O", "O", "O", "O"], "nearest_dopant_A": 4.2, "nearest_vacancy_A": 5.2}]}, "zinc blende": {"search": "PET-MAD relaxed 171 starts, of which 171 kept this phase, and r²SCAN+rVV10 refined 16.", "r²SCAN+rVV10": {"a_A": 4.536, "volume_per_cation_site_A3": 23.33, "by_element": {"Ge": {"coordination": 3.9, "bond_A": 1.769, "bader_charge_e": 2.41}, "Zn": {"coordination": 3.9, "bond_A": 1.962, "bader_charge_e": 1.28}, "O": {"coordination": 3.7, "bond_A": 1.947, "bader_charge_e": -1.28}}}, "r²SCAN": {"a_A": 4.552}, "PBEsol": {"a_A": 4.547}, "LDA": {"a_A": 4.489}, "gap_eV": {"r²SCAN+rVV10": 0.88, "r²SCAN": 0.91, "PBEsol": 0.42, "LDA": 0.49, "HSE06": 2.11}, "last_filled_and_first_empty_levels'_shifts_from_the_wurtzite_phase_eV": {"HSE06": [0.1, -0.13]}, "lowest_sites_found": [{"what": "cation vacancy", "bonded_sites": ["O", "O", "O", "O"], "nearest_dopant_A": 3.2, "nearest_vacancy_A": 3.2}, {"what": "cation vacancy", "bonded_sites": ["O", "O", "O", "O"], "nearest_dopant_A": 3.2, "nearest_vacancy_A": 3.2}]}}, "r²SCAN+rVV10_structure_of_the_wurtzite_phase": {"cell_A": [[9.674, 0.0, 0.0], [0.0, 11.171, 0.0], [0.0, 0.0, 10.373]], "fractional_positions": {"Zn": "0.0003 0.9982 0.0038; 0.1675 0.2486 0.0043; 0.9991 0.1643 0.2476; 0.1694 0.4196 0.2523; 0.9941 0.0010 0.5017; 0.1594 0.2511 0.5024; 0.9978 0.1657 0.7545; 0.1655 0.4161 0.7519; 0.0012 0.4996 0.0011; 0.1687 0.7515 0.9999; 0.0063 0.6670 0.2543; 0.1733 0.9176 0.2469; 0.0023 0.5032 0.5008; 0.1739 0.7468 0.5032; 0.9990 0.6670 0.7511; 0.1628 0.9159 0.7529; 0.3390 0.9979 0.0076; 0.5002 0.2487 0.0008; 0.3360 0.1652 0.2454; 0.4955 0.4189 0.2504; 0.5031 0.2498 0.5008; 0.3320 0.1707 0.7532; 0.4995 0.4171 0.7507; 0.3327 0.5015 0.0002; 0.5015 0.7528 0.9885; 0.3401 0.6731 0.2549; 0.3344 0.5043 0.5016; 0.3343 0.6666 0.7466; 0.5038 0.9129 0.7387; 0.6618 0.9988 0.0031; 0.8315 0.2479 0.0019; 0.6645 0.1623 0.2492; 0.8400 0.4150 0.2544; 0.6609 0.9967 0.4926; 0.8325 0.2499 0.5005; 0.6666 0.1660 0.7496; 0.8338 0.4165 0.7503; 0.6674 0.4993 0.9946; 0.8335 0.7507 0.9933; 0.8261 0.9197 0.2498; 0.6639 0.4995 0.4997; 0.8289 0.7499 0.5013; 0.6625 0.6668 0.7456; 0.8300 0.9167 0.7497", "Ge": "0.3367 0.9994 0.4989; 0.6665 0.6653 0.2475", "O": "0.9997 0.9949 0.1945; 0.1663 0.2522 0.1947; 0.9983 0.1649 0.4388; 0.1665 0.4141 0.4422; 0.9988 0.9999 0.6900; 0.1640 0.2486 0.6912; 0.0001 0.1655 0.9440; 0.1666 0.4149 0.9418; 0.0007 0.5027 0.1915; 0.1673 0.7515 0.1906; 0.9997 0.6716 0.4421; 0.1798 0.9268 0.4485; 0.0000 0.5006 0.6910; 0.1644 0.7515 0.6916; 0.0009 0.6669 0.9422; 0.1682 0.9185 0.9394; 0.3252 0.0063 0.1896; 0.5007 0.2544 0.1920; 0.3291 0.1545 0.4479; 0.4987 0.4143 0.4394; 0.3268 0.0042 0.6740; 0.4985 0.2496 0.6894; 0.3333 0.1661 0.9397; 0.5006 0.4164 0.9416; 0.3336 0.5025 0.1892; 0.5176 0.7261 0.1810; 0.3219 0.6604 0.4349; 0.4846 0.9292 0.4570; 0.3319 0.4974 0.6919; 0.4985 0.7482 0.7061; 0.3320 0.6667 0.9411; 0.4988 0.9192 0.9315; 0.6760 0.0052 0.1847; 0.8330 0.2528 0.1916; 0.6667 0.1674 0.4399; 0.8348 0.4176 0.4426; 0.6680 0.0020 0.6858; 0.8339 0.2501 0.6905; 0.6658 0.1674 0.9384; 0.8343 0.4157 0.9414; 0.6716 0.5107 0.1934; 0.8201 0.7406 0.1921; 0.6817 0.6572 0.4150; 0.8325 0.9150 0.4396; 0.6670 0.4985 0.6879; 0.8323 0.7492 0.6890; 0.6704 0.6645 0.9392; 0.8339 0.9165 0.9395"}}, "run_times": ["one phase's search with PET-MAD, and its r²SCAN+rVV10 relaxations in our DFT code, 6 runs (94 atoms): 320 to 4,108 s each on 8 vCPUs (AMD EPYC, AMD EPYC 9755, Intel Xeon).", "one route's r²SCAN+rVV10 relaxations and elastic bands in our DFT code, with starts and steps from PET-MAD (94 atoms): 566 s on 8 vCPUs (AMD EPYC 9755).", "r²SCAN+rVV10 single points in our DFT code, with a search for lower electronic states and Bader charges (94 atoms): 770 s on 8 vCPUs (AMD EPYC 9755).", "the phases, bands and saddle relaxed again in r²SCAN, in our DFT code, with steps from PET-MAD (94 atoms): 595 s on 8 vCPUs (AMD EPYC 9755).", "r²SCAN single points in our DFT code, with a search for lower electronic states (94 atoms): 139 s on 8 vCPUs (AMD EPYC 9755).", "the phases, bands and saddle relaxed again in PBEsol, in our DFT code, with steps from PET-MAD (94 atoms): 392 s on 8 vCPUs (AMD EPYC 9755).", "PBEsol single points in our DFT code, with a search for lower electronic states (94 atoms): 363 s on 8 vCPUs (AMD EPYC 9755).", "the phases, bands and saddle relaxed again in LDA, in our DFT code, with steps from PET-MAD (94 atoms): 492 s on 8 vCPUs (AMD EPYC 9755).", "LDA single points in our DFT code, with a search for lower electronic states (94 atoms): 330 s on 8 vCPUs (AMD EPYC 9755).", "HSE06 single points in our DFT code, with a search for lower electronic states (94 atoms): 56 s on one H100."]}